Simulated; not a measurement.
{"material": "amorphous Sn₆₈In₃₂ oxide", "nominal_atomic_percent": {"In": 11.27, "O": 64.79, "Sn": 23.94}, "how_its_cells_were_made": "The learned potential PET-MAD-S 1.6 cooled 6 melts of about 100 atoms (starting temperature 3500 to 3800 K) at 77 to 83 K/ps, with its pressure corrected to DFT's, to 45% of their starting temperature, and then to 300 K in a few ps. VASP, in r²SCAN+rVV10 without spin, then relaxed each glass's atoms and volume at 0 K. Springs kept the hot anions from pairing. So fast a quench leaves more disorder than a real glass has, and the composition may really crystallise or unmix.", "cell": "Number 1 of 6. One cell's values scatter about the glass's.", "atoms_in_the_cell": {"In": 12, "O": 66, "Sn": 24}, "structure": {"method": "A learned potential's quench, last relaxed in r²SCAN+rVV10 by our DFT code.", "cubic_cell_side_angstrom": 10.931, "positions_angstrom": {"In": [[6.05, 7.89, 3.34], [7.32, 3.83, 8.94], [3.86, 4.38, 9.1], [3.91, 10.59, 8.23], [0.62, 7.33, 0.89], [6.74, 8.86, 6.37], [5.07, 2.33, 6.28], [6.03, 7.41, 9.36], [9.62, 0.92, 3.4], [9.3, 5.19, 0.46], [1.41, 1.97, 8.08], [1.39, 8.58, 6.37]], "O": [[7.24, 5.55, 10.25], [4.75, 1.4, 4.25], [10.46, 9.1, 5.45], [2.7, 9.91, 4.95], [0.94, 0.3, 6.64], [1.68, 8.66, 10.4], [10.38, 0.83, 8.83], [8.53, 4.58, 7.28], [10.89, 9.23, 8.23], [1.68, 7.61, 4.58], [5.65, 6.42, 1.85], [8.07, 4.52, 2.07], [1.94, 3.98, 8.43], [8.75, 7.68, 1.91], [4.49, 3.94, 5.0], [4.52, 4.72, 0.15], [0.03, 3.22, 6.84], [9.22, 3.59, 4.55], [3.06, 1.69, 6.63], [9.01, 7.42, 7.36], [10.31, 6.57, 10.24], [2.38, 7.25, 2.17], [0.78, 0.25, 3.5], [5.49, 4.1, 7.64], [6.47, 6.8, 7.06], [5.74, 3.49, 2.52], [5.13, 0.71, 1.69], [5.97, 9.72, 4.66], [1.08, 6.75, 7.69], [4.43, 8.02, 10.82], [8.17, 10.07, 7.38], [8.67, 9.97, 3.3], [1.22, 4.8, 4.77], [3.09, 5.66, 6.3], [3.25, 4.92, 2.7], [10.78, 2.68, 2.51], [9.43, 1.03, 5.58], [10.88, 5.48, 1.81], [7.74, 8.38, 10.11], [2.24, 6.09, 10.62], [10.07, 9.31, 10.73], [9.82, 6.24, 4.52], [9.3, 0.48, 1.33], [3.95, 2.36, 9.31], [6.5, 9.53, 1.81], [5.81, 9.26, 8.25], [2.22, 0.36, 9.14], [7.97, 1.96, 8.18], [9.19, 3.44, 10.25], [7.61, 1.61, 3.17], [4.68, 6.87, 4.66], [6.43, 2.91, 10.76], [4.87, 10.88, 10.19], [2.18, 2.33, 3.78], [4.28, 6.4, 8.67], [7.81, 0.23, 10.36], [7.06, 2.6, 5.62], [0.25, 8.67, 2.51], [6.9, 5.23, 4.89], [0.57, 1.19, 0.14], [4.2, 8.94, 2.74], [3.17, 2.45, 1.36], [5.51, 0.68, 7.41], [2.49, 10.49, 1.54], [2.94, 8.81, 7.74], [7.76, 7.79, 4.8]], "Sn": [[1.46, 1.44, 1.93], [8.33, 6.16, 6.0], [5.18, 5.52, 6.13], [6.95, 0.12, 8.63], [8.43, 9.53, 1.08], [10.02, 10.53, 6.84], [7.3, 3.53, 3.83], [0.7, 10.35, 9.93], [2.15, 9.13, 3.14], [3.74, 6.33, 1.08], [2.09, 0.83, 5.09], [6.36, 4.68, 0.98], [3.95, 3.07, 3.24], [9.42, 1.51, 10.56], [8.93, 2.76, 6.48], [4.71, 1.87, 0.09], [2.54, 7.37, 9.09], [6.19, 0.24, 3.35], [10.63, 4.51, 3.49], [9.59, 8.21, 3.75], [2.84, 6.07, 4.26], [4.49, 9.79, 0.96], [9.47, 8.01, 9.16], [1.23, 4.92, 6.84]]}}, "density": {"method": "The volume that VASP's r²SCAN+rVV10 gave after the learned potential's quench.", "known_error": "It was 4% from the measured density (root mean square) in 45 oxide glasses and dense films.", "g_per_cm3": 6.72}, "thermal_conductivity": {"method": "Calculated by the harmonic theory of Allen and Feldman, in r²SCAN+rVV10 without spin, by our plane-wave PAW DFT code. That relaxed the cell's atoms again at its volume, to 0.003 eV/Å, and found its force constants by perturbation theory, at 500 eV and Γ. They were interpolated to 4×4×4 wavevectors, with the long-ranged forces of the Born charges. A mode's diffusivity sums its couplings to the others by the heat flux, and we gave that sum's delta function a Gaussian's standard deviation of 1 meV, which is four spacings of the lower half of the modes. The modes have Bose–Einstein statistics, and the structure is frozen at every temperature. Anharmonicity, the long free paths of sound waves, any electrons' heat and a film's interfaces are left out.", "known_error": "It usually reads low, and it failed its check on films. For about 55 bulk oxide glasses at room temperature, it gave a median 0.8 of the measured value, and 0.65 to 1.1 for eight in ten. About a quarter of those were measured as diffusivities, which we multiplied by our own heat capacities. For 19 oxide and nitride films the median was 0.8 too, but that range was 0.5 to 1.6, and it predicted the changes between one laboratory's films no better than assuming none. In–Zn and In–Ga–Zn oxides read 0.45 to 0.75, and no oxide of Hf or Zr could be checked. Other temperatures are nearly unchecked, and the cold values can be much lower still, as Si₃N₄'s was at 100 K.", "at_300_k_w_per_m_k": 0.804, "along_x_y_and_z_at_300_k_w_per_m_k": [0.812, 0.8, 0.799], "by_temperature_w_per_m_k": {"100 K": 0.444, "150 K": 0.586, "200 K": 0.686, "250 K": 0.755, "300 K": 0.804, "400 K": 0.863, "500 K": 0.896, "600 K": 0.915}}, "dielectric_response": {"method": "Perturbation theory in r²SCAN+rVV10 by our DFT code, on a shifted 2×2×2 mesh, with the ions' part from the harmonic modes at Γ. One soft mode can dominate that part in a cell.", "known_error": "These weren't themselves checked against measurements. In 356 oxide cells both constants were a median 2% above those of a method in VASP, whose static constant erred by about 25% against measured oxides. That one was 1.6 to 1.8 times too high for five of nine films with much La or Zr, and only 0.4 to 0.6 of the four highest measured constants, those of Nb₂O₅, SrTa₂O₆, LaLuO₃ and a bismuth borate.", "electronic_dielectric_constant": 4.38, "static_dielectric_constant": 21.7, "mean_born_charges_e": {"In": 3.43, "O": -2.11, "Sn": 4.08}}, "run_times": ["r²SCAN+rVV10 relaxation, perturbation theory with a field and Allen–Feldman sums in our DFT code (102 atoms): 676 s on 16 vCPUs (AMD EPYC)."]}